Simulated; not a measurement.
{"formula": "YMg3Zn4", "space_group": "P4/mmm", "property": "plasma frequency and Fermi velocity", "method": {"name": "r²SCAN", "program": "The DFT code and BoltzTraP2 26.3.1", "known_error": "In our tests on 28 metals, its plasma frequencies missed the measured ones by 13% in the median and were mostly too high, most of all in the magnets Fe and FeSn, at 1.7 and 2.6 times the measured."}, "notes": ["BoltzTraP2 interpolated the bands from 144 irreducible k-points. The sums over the Fermi surface are at 300 K, without spin–orbit coupling. The plasma frequency is Drude's, unscreened. All electrons are taken to have one mean free path λ, which isn't calculated. Correlations that make electrons heavier are left out."], "values": {"plasma_frequency_eV": 5.64, "rms_fermi_velocity_1e5_m_per_s": 6.94, "resistivity_times_mean_free_path_1e-16_ohm_m2": 12.7, "lowest_plasma_frequency_eV": 4.89, "highest_plasma_frequency_eV": 5.98, "resistivity_times_mean_free_path_along_best_axis_1e-16_ohm_m2": 11.6, "resistivity_times_mean_free_path_along_worst_axis_1e-16_ohm_m2": 15.7}, "structure": {"cell": {"a": 4.619, "c": 6.996}, "sites": [["Y", "1a", 0, 0, 0], ["Mg", "1b", 0, 0, 0.5], ["Mg", "1c", 0.5, 0.5, 0], ["Mg", "1d", 0.5, 0.5, 0.5], ["Zn", "4i", 0, 0.5, 0.2661]], "relaxed_in": "r²SCAN", "starting_structure": "a calculated one from the Alexandria database"}, "ground_state": {"method": "r²SCAN", "program": "dft", "energy_above_hull_meV_per_atom": 56, "magnetic_order": "none"}, "notes_on_the_results": {"notes": ["The plasma frequency is 5.98 eV in the ab plane and 4.89 along c, with a root mean square of 5.64. On their own k-mesh, these sums have 0.47 states per eV and atom at the Fermi level.", "The resistivity times λ is 11.6 × 10⁻¹⁶ Ω m² in the ab plane and 15.7 along c, with a harmonic mean of 12.7."]}, "run_times": {"this_property": ["r²SCAN single point with band energies, 2 runs (8 atoms, 294 k-points): 11 s (bands at 60 k-points) and 13 s (bands at 144 k-points) on 4 vCPUs (AMD EPYC).", "r²SCAN single point with band energies (8 atoms, 294 k-points, bands at 320 k-points): 8 s on 16 vCPUs (AMD EPYC).", "BoltzTraP2, band interpolation and Boltzmann transport, 2 runs (8 atoms, 6 bands): 12 s (60 irreducible k-points) and 13 s (144 irreducible k-points) on 4 vCPUs (Intel Xeon).", "Together these used 5.4 vCPU-minutes."]}}